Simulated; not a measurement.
{"formula": "BaCeAgSeS2", "space_group": "Cmcm", "property": "relaxed structure and formation energy", "method": {"name": "r²SCAN+rVV10", "program": "dft", "known_error": "On compounds with a large volume per atom in our tests, it missed measured formation enthalpies by 0.06 eV per atom and volumes by 1.7% on average. Its competing phases and elements may have used any of our builds. Put on one zero, their energies agreed within 0.13 meV per atom in nine of ten, but about one magnetic run in fifty ended in another state."}, "notes": ["A learned potential took the relaxation's first steps, and DFT finished it. No distortion of lower symmetry was looked for, except any that an order of spins or orbitals brings, so the crystal may be unstable against one.", "The hull is built from a list of measured and predicted phases of these elements, in the same method. Most of those were relaxed by a learned potential and then loosely by DFT, which in a few left the potential's cell as it was.", "In our tests the cohesive energies of 22 transition metals missed by 0.4 eV per atom on average, and a compound carries its elements' errors in proportion.", "Our list of phases has no other structure of this formula, so none was compared.", "r²SCAN leaves the 4f electron of trivalent Ce at the Fermi level, which can make an insulator a metal. A partly filled 4f shell has several states in r²SCAN, and a calculation can end in one that is up to 0.1 eV per atom above the lowest.", "Beside the open 4f shell of trivalent Ce, Eu or Yb, the gap in r²SCAN+rVV10 usually opens at the 4f levels, and was 4 to 8 times too narrow in our tests on five oxides.", "r²SCAN+rVV10 can choose the wrong magnetic order, or give one to a crystal that really has none.", "The moment on Ce is the spin alone, without the orbital moment, which opposes the spin and is usually larger."], "caution": "Some of these results are doubtful; see the notes after them.", "structure": {"cell": {"a": 4.243, "b": 13.901, "c": 10.892}, "sites": [["Ag", "4c", 0, 0.4722, 0.25], ["Ba", "4c", 0, 0.7587, 0.25], ["Ce", "4a", 0, 0, 0], ["Se", "4c", 0, 0.0864, 0.25], ["S", "8f", 0, 0.3666, 0.0623]], "relaxed_in": "r²SCAN+rVV10", "before_relaxation": {"source": "a calculated one from the Open Quantum Materials Database", "space_group": "Cmcm", "cell": {"a": 4.254, "b": 14.291, "c": 11.043}, "sites": [["Ag", "4c", 0, 0.4757, 0.25], ["Ba", "4c", 0, 0.7617, 0.25], ["Ce", "4a", 0, 0, 0], ["Se", "4c", 0, 0.0902, 0.25], ["S", "8f", 0, 0.3685, 0.0662]]}}, "values": {"formation_energy_eV_per_atom": -1.859, "energy_above_hull_meV_per_atom": 12, "cohesive_energy_eV_per_atom": 4.96, "band_gap_eV": 0.76, "gap_is_direct": false, "least_direct_gap_eV": 0.82, "density_g_per_cm3": 5.46, "volume_Å3_per_atom": 26.77, "magnetic_order": "antiferromagnetic", "kind_of_order_is_decided_in_this_method": false, "net_moment_μB_per_formula_unit": 0.0, "dimensions_of_bonding": 3, "is_polar": false, "nearest_neighbours_Å": {"Ag–S": 2.52, "Ag–Se": 2.65, "Ce–S": 2.9, "Ba–Se": 3.2}, "neighbours": {"Ag": "2 S at 2.52 Å, 2 Se at 2.65 Å and 4 Ce at 3.47 Å [AgS₂Se₂ tetrahedron]", "Ba": "2 Se at 3.20 Å, 6 S (4 at 3.31 and 2 at 3.82 Å) and 2 Ag at 3.65 Å", "Ce": "4 S at 2.90 Å, 2 Se at 2.98 Å and 4 Ag at 3.47 Å [CeS₄Se₂ octahedron, angles 86 to 94°]", "Se": "2 Ag at 2.65 Å (106° apart), 2 Ce at 2.98 Å and 2 Ba at 3.20 Å", "S": "1 Ag at 2.52 Å, 2 Ce at 2.90 Å and 3 Ba (2 at 3.31 and 1 at 3.82 Å)"}, "lowest_mixture_of_other_formulas": [{"formula": "Ba2CeAg2S5", "space_group": "C2/m", "share_of_atoms": 0.37, "formation_energy_eV_per_atom": -1.697, "structure_is_by_analogy": true}, {"formula": "BaCeAgSe3", "space_group": "Cmcm", "share_of_atoms": 0.333, "formation_energy_eV_per_atom": -1.82, "structure_is_by_analogy": true}, {"formula": "BaCe2S4", "space_group": "Pnma", "share_of_atoms": 0.259, "formation_energy_eV_per_atom": -2.45, "structure_is_by_analogy": true}, {"formula": "Ag", "share_of_atoms": 0.037}], "energy_above_that_mixture_meV_per_atom": 12}, "notes_on_the_results": {"notes": ["The lowest orders that were compared lie within 1 meV per magnetic atom of each other, so in this method the crystal would order only below about 10 K, if at all, unless other pairs of spins couple more strongly.", "Through its 2 Se and 2 S, Ag shares edges with 3 Ba and 4 Ce, and corners with 2 Ag (Ag–Se–Ag 106°) and 4 Ba. Through its 2 Se and 6 S, Ba shares faces with 2 Ba, edges with 3 Ag, 4 Ba and 6 Ce, and corners with 4 Ag and 4 Ce. Through its 2 Se and 4 S, Ce shares edges with 4 Ag, 6 Ba and 2 Ce, and corners with 4 Ba and 2 Ce (Ce–Se–Ce 132°).", "The formation energy is relative to fcc Ag, bcc Ba, fcc Ce, trigonal Se and orthorhombic S₈.", "The magnetic order is undecided, since the states that were compared may fill their orbitals differently.", "The band gap is indirect, from the zone-boundary point k = (0.5, 0.5, 0) to the zone-boundary point k = (0, 1, 0). The least direct gap lies at the zone-boundary point k = (0, 1, 0). Here k is in the reciprocal axes of the conventional cell."]}, "run_times": {"relaxation_and_ground_state": ["The learned potential PET-MAD, first guess at the structure, which DFT may not use (12 atoms): 13 s on 4 vCPUs (AMD EPYC).", "r²SCAN+rVV10 single point, 3 runs (12 atoms, 48 k-points, spin-polarised): from 2.1 min to 5.1 min (both of those: light settings) on 4 vCPUs (Intel Xeon), summing to 10 min.", "r²SCAN+rVV10 single point, 8 runs (spin-polarised): from 40 s (24 atoms, 24 k-points, light settings) to 3.1 min (12 atoms, 144 k-points) on 16 vCPUs, summing to 17 min.", "r²SCAN+rVV10 relaxation, 2 runs (12 atoms, spin-polarised): 2.8 min (81 k-points, 6 steps) and 5.7 min (144 k-points, 5 steps) on 16 vCPUs (Intel Xeon).", "r²SCAN+rVV10 single point (12 atoms, 48 k-points, light settings): 18 s on 4 vCPUs (Intel Xeon).", "r²SCAN+rVV10 single point, 3 runs (24 atoms, 24 k-points, spin-polarised, light settings): 17 to 38 s each on 16 vCPUs (Intel Xeon), summing to 84 s.", "r²SCAN+rVV10 single point with band energies, 2 runs (12 atoms, 144 k-points, spin-polarised): 2.2 min (bands at 20 k-points) and 3.6 min (bands at 140 k-points) on 16 vCPUs (Intel Xeon).", "Together these used 9.4 vCPU-hours."]}}